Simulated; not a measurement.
{"formula": "Ag2Sc2TiS6", "space_group": "P-31m", "property": "Bader charges", "method": {"name": "r²SCAN, with Bader's analysis of the density", "program": "our DFT code", "known_error": "In our tests on over 100 crystals, our DFT code's and VASP's mean charges of an element differed by 0.01 e in the median, and by about 0.3 e at most, in perchlorates, where our DFT code's match a calculation with all the electrons."}, "notes": ["A Bader charge is not an oxidation state: in a salt it's usually smaller, and in an alloy it also counts how the atoms share the space.", "Our own script averages the atoms' charges, and gives any maximum of the density on a bond between two like atoms of a non-metal or metalloid to those atoms.", "The remaining notes are on the crystal's structure and ground state.", "r²SCAN puts Cu's and Ag's filled d levels too high, so such a compound's gap is typically 0.6 to 1.1 eV too narrow, and can close."], "structure": {"cell": {"a": 6.267, "c": 6.348}, "sites": [["Ag", "2c", "1/3", "2/3", 0], ["Sc", "2d", "1/3", "2/3", 0.5], ["Ti", "1b", 0, 0, 0.5], ["S", "6k", 0.3187, 0, 0.2746]], "relaxed_in": "r²SCAN", "starting_structure": "a calculated one from the Alexandria database"}, "values": {"mean_charges_e": {"Ag": 0.52, "Sc": 1.84, "Ti": 1.88, "S": -1.1}, "mean_basin_volumes_Å3": {"Ag": 18.3, "Sc": 9.7, "Ti": 9.1, "S": 25.1}}, "ground_state": {"method": "r²SCAN", "program": "our DFT code", "energy_above_hull_meV_per_atom": 18, "magnetic_order": "none"}, "run_times": {"this_property": ["Our DFT code, r²SCAN single point with Bader charges (11 atoms, 6×6×6 k-mesh): 18 s on 4 vCPUs (AMD EPYC)."]}}